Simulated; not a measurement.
{"formula": "TlAgSe2", "space_group": "P6_3/mcm", "property": "each d shell's own U and V, and the gap and moments with them", "method": {"name": "linear response for U and V in r²SCAN, starting from the crystal as relaxed in r²SCAN+rVV10", "program": "dft", "settings": {"element": "Ag"}, "run_in": "r²SCAN+U+V", "as_run": ["Linear response in the DFT code, in r²SCAN, gives this crystal no U. Ag has a full d shell, with every orbital at least 93% filled, and a full shell barely responds to a shift of its levels, so that a U from it would mean nothing."], "in_general": "U, the repulsion within a d shell, and V, that with the ligands' p shells, come from their occupations' response to shifted levels, self-consistently in r²SCAN, on the ground state's structure and magnetic order. A U belongs to its functional and orbitals, here the 2+ ions'. Gaps missed measured ones by 0.4 eV on average in chlorides, bromides and chalcogenides, and 1 in oxides. MnF₂'s is over 3 eV too narrow. The DFT code calculates the states, their responses and each U and V. Our own scripts take means, gaps and orbitals' shares from its outputs, and the middle of any V that it gives only as a range."}, "caution": "Some of these results are doubtful; see the notes after them.", "values": {"mean_U_by_linear_response_in_r²SCAN_in_eV": null, "mean_V_to_the_ligands_by_linear_response_in_r²SCAN_in_eV": null, "band_gap_by_r²SCAN+U+V_in_eV": null, "band_gap_by_r²SCAN+U_with_its_own_U_and_no_V_in_eV": null, "largest_moment_of_an_atom_by_r²SCAN+U+V_in_μB": null}, "structure": {"cell": {"a": 10.158, "c": 7.409}, "sites": [["Tl", "2a", 0, 0, 0.25], ["Tl", "4c", "1/3", "2/3", 0.25], ["Ag", "6g", 0.2939, 0, 0.25], ["Se", "12i", 0.2034, 0.4068, 0]], "relaxed_in": "r²SCAN+rVV10", "starting_structure": "a measured one from the Crystallography Open Database"}, "notes_on_the_results": {"notes": ["Linear response in the DFT code, in r²SCAN, gives this crystal no U. Ag has a full d shell, with every orbital at least 93% filled, and a full shell barely responds to a shift of its levels, so that a U from it would mean nothing."], "on_the_method": {"caveats": ["This structure dates from 1965 and is probably wrong: it has flat rings of six Se, and most of its Tl has no bond to Se."]}}, "run_times": {"this_calculation": ["r²SCAN+U+V ground state (24 atoms, 12 k-points): 28 s on 60 vCPUs (AMD EPYC)."]}}